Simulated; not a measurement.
{"formula": "CsCdInF6", "space_group": "Imma", "property": "effective masses", "method": {"name": "r²SCAN without spin–orbit coupling or phonons, as the bare bands' conductivity masses, averaged over each edge's carriers at 300 K", "program": "The DFT code and BoltzTraP2 26.3.1", "known_error": "In our tests against HSE06 with spin–orbit coupling, r²SCAN's mean masses were 8% off for the electrons of 12 semiconductors and 13% off for the holes of nine, which were mostly too light."}, "notes": ["A carrier's mass is the harmonic mean over directions.", "The distance to the next band is the least at one k-point, among the states within 0.1 eV of the edge.", "The remaining notes are on the crystal's structure and ground state.", "The gap of a halide in r²SCAN is typically 25 to 35% too narrow, by our tests."], "structure": {"cell": {"a": 7.764, "b": 8.011, "c": 11.173}, "sites": [["Cs", "4e", 0, 0.25, 0.6111], ["Cd", "4c", 0.25, 0.25, 0.25], ["In", "4a", 0, 0, 0], ["F", "4e", 0, 0.25, 0.3376], ["F", "4e", 0, 0.25, 0.9447], ["F", "16j", 0.1917, 0.0391, 0.1241]], "relaxed_in": "r²SCAN", "starting_structure": "a calculated one from the Alexandria database"}, "values": {"electron_mass_mₑ": 0.53, "electron_masses_by_direction_mₑ": {"along b": 0.53, "along a": 0.53, "along c": 0.54}, "electron_density_of_states_mass_mₑ": 0.53, "effective_density_of_conduction_states_at_300_K_per_cm3": 9.7e+18, "conduction_bottom_at": "Γ", "distance_to_the_next_conduction_band_eV": 3.27, "hole_mass_mₑ": 2.2, "hole_masses_by_direction_mₑ": {"along a": 1.0, "along c": 4.3, "along b": 6.1}, "hole_density_of_states_mass_mₑ": 2.6, "effective_density_of_valence_states_at_300_K_per_cm3": 1e+20, "valence_top_at": "Γ", "distance_to_the_next_valence_band_eV": 0.56}, "ground_state": {"method": "r²SCAN", "program": "dft", "energy_above_hull_meV_per_atom": 26, "magnetic_order": "none"}, "run_times": {"this_property": ["r²SCAN single point with band energies, 5 runs (18 atoms, 3×3×3 k-mesh): from 6 s (bands at 86 k-points) to 31 s (bands at 320 k-points) on 16 vCPUs, summing to 80 s.", "BoltzTraP2, band interpolation and Boltzmann transport (18 atoms, 3 bands, 254 irreducible k-points): 3 s on 4 vCPUs (AMD EPYC).", "Together these used 22 vCPU-minutes."]}}